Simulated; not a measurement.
{"formula": "Nd2CuO4", "space_group": "I4/mmm", "property": "relaxed structure and ground state", "method": {"name": "r²SCAN", "program": "VASP 6.6.1", "in_general": "The crystal is relaxed with density functional theory in VASP, a plane-wave PAW code, using r²SCAN, a meta-GGA functional, with spin. DFT starts from a learned potential's guess (PET-MAD or PET-OMat) where that lies near the starting structure, and from the starting structure too where the guess goes far. A few collinear magnetic orders are tried wherever a moment survives, and the relaxation keeps the starting symmetry unless such an order lowers it. All this is at 0 K, for perfectly ordered crystals, without zero-point energy, spin–orbit coupling, a Hubbard U or long-range dispersion forces. VASP gives the energies, forces and stresses, and our own optimiser moves the atoms and the cell, with the stress corrected for the finite cutoff.", "caveats": ["Holding 4f in the core leaves false steps in formation energy. Beyond La's own error against measurement, our sesquioxides in plain r²SCAN are bound too weakly by 0.4 eV for each Pr, 0.2 for Nd and 0.1 for Sm, Gd or Lu, and too strongly by 0.1 for Tb to Er and 0.25 for Tm.", "The steps are smaller in halides and alloys. The energy above competing phases mostly cancels these steps. A frozen 4f shell overstates the lanthanides' contraction. In our r²SCAN tests against measured cells, insulators' volumes were typically 2% too large with Pr or Nd and 1 to 2% too small with Dy to Tm, against 0.5% too large with Y, La or Lu.", "Our PAW files hold the 4f electrons of Nd in the core, as those of a trivalent ion, so its 4f moments and levels are left out unless a method treats that shell by name."]}, "notes": ["Nd is calculated as trivalent, with its 4f electrons held in the core, so their moment and levels are left out.", "Holding 4f in the core leaves false steps in formation energy. Beyond La's own error against measurement, our sesquioxides in plain r²SCAN are bound too weakly by 0.4 eV for each Pr, 0.2 for Nd and 0.1 for Sm, Gd or Lu, and too strongly by 0.1 for Tb to Er and 0.25 for Tm. The steps are smaller in halides and alloys. The energy above competing phases mostly cancels these steps. A frozen 4f shell overstates the lanthanides' contraction. In our r²SCAN tests against measured cells, insulators' volumes were typically 2% too large with Pr or Nd and 1 to 2% too small with Dy to Tm, against 0.5% too large with Y, La or Lu."], "values": {"volume_Å3_per_atom": 13.64, "density_g_per_cm3": 7.23, "formation_energy_eV_per_atom": -2.843, "band_gap_eV": 0.25, "least_direct_gap_eV": 0.8, "magnetic_order_without_4f_moments": "antiferromagnetic", "net_spin_moment_without_4f_moments_μB_per_formula_unit": 0.0, "largest_atomic_spin_moment_without_4f_moments_μB": 0.48}, "structure": {"cell": {"a": 3.947, "c": 12.258}, "sites": [["Nd", "4e", 0, 0, 0.351], ["Cu", "2a", 0, 0, 0], ["O", "4c", 0, 0.5, 0], ["O", "4d", 0, 0.5, 0.25]], "relaxed_in": "r²SCAN", "starting_structure": "a measured one from the Crystallography Open Database", "before_relaxation": {"space_group": "I4/mmm", "cell": {"a": 3.949, "c": 12.187}, "sites": [["Nd", "4e", 0, 0, 0.3511], ["Cu", "2a", 0, 0, 0], ["O", "4c", 0, 0.5, 0], ["O", "4d", 0, 0.5, 0.25]]}}, "measured": ["Measured at 293 K: a = 3.949 Å and c = 12.187 Å (Makarova et al., Acta Crystallographica B, 1996; COD 2101454). The relaxed volume is 0.5% larger. In the measured cell, the relaxed fractional coordinates put every atom within 0.01 Å of its measured place."], "notes_on_the_results": {"notes": ["Relaxed Nd₂CuO₄: space group I4/mmm, 7 atoms in the primitive cell, 13.64 Å³ per atom, 7.23 g/cm³", "Neighbours: Nd has 8 O (4 at 2.33 and 4 at 2.69 Å) [NdO₈ cube]. Cu has 4 O at 1.97 Å [CuO₄ square]. O1 has 2 Cu at 1.97 Å (180° apart) and 4 Nd at 2.69 Å. O2 has 4 Nd at 2.33 Å. The shortest Nd–Cu distance is 3.34 Å, Nd–Nd 3.65 Å and Cu–Cu 3.95 Å.", "Formation energy: −2.843 eV per atom, from double hcp Nd (space group P6_3/mmc), fcc Cu (space group Fm-3m) and O₂ molecules.", "Magnetism: antiferromagnetic, with no net moment. Spins are opposed in all of the Cu–Cu pairs at 3.95 Å and in none at 5.58 Å. The spins form alternating (110) layers, 2.8 Å apart. The pairs that O bridges at over 140° are Cu–O–Cu at 3.95 Å (180°), all opposed. The moments within atomic spheres, whose radii are about 0.4 of each atom's shortest bond and so grow with it, are Cu ±0.48 μB. Nd's 4f moment is left out, since its 4f electrons are held in the core.", "This is the lowest state found from five collinear starts. On the structure relaxed from parallel spins, rougher runs with fewer k-points give the states these energies in meV per Cu, by the share of Cu–Cu pairs that are opposed: this order (all at 3.94 Å), −69; parallel (0.2 μB on Cu), −23; no moments, 0. With the full k-points, and relaxed only where that promised a gain, this state lies 45 meV per Cu below parallel spins. In the list, the states at −23 and 0 are metals.", "Band gap (r²SCAN): 0.25 eV, indirect. The least direct gap is 0.80 eV. That is in the zone of the magnetic cell, which is twice as large as the crystal's primitive cell and folds its bands."]}, "run_times": {"this_calculation": ["VASP, r²SCAN single point, 13 runs: from 49 s (7 atoms, 147 k-points, light settings) to 14 min (7 atoms, 512 k-points, spin-polarised) on 4 vCPUs (AMD EPYC), summing to 53 min.", "VASP, r²SCAN single point, 3 runs (14 atoms, spin-polarised): from 3.6 min to 6.7 min (both of those: 120 k-points) on 16 vCPUs (AMD EPYC), summing to 15 min.", "The learned potential PET-OMat, finite-difference Hessian to precondition DFT's relaxation, 2 runs: 9 s (7 atoms) and 11 s (14 atoms) on 4 vCPUs (Intel Xeon).", "VASP, r²SCAN relaxation (7 atoms, 243 k-points, 2 steps): 1.8 min on 4 vCPUs (AMD EPYC).", "VASP, r²SCAN relaxation, 2 runs (14 atoms, 120 k-points, spin-polarised, 2 steps): 15 to 23 min each on 16 vCPUs (AMD EPYC).", "VASP, r²SCAN single point with band energies (14 atoms, 120 k-points, bands at 238 k-points, spin-polarised): 35 min on 16 vCPUs (AMD EPYC).", "Together these used 27 vCPU-hours."]}}